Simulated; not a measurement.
{"formula": "Ba4La3F17", "space_group": "P1", "property": "point defect", "of": {"defect": "La vacancy", "site": ["La", "1a", 0.3387, 0.2129, 0.9074]}, "method": {"name": "r²SCAN supercell at one k-point, searched from several starting structures in PBEsol, corrected for its size, and set against HSE06's band edges", "program": "VASP 6.6.1, with our DFT code for the band edges and the permittivity, and pydefect 0.10.1 for the correction"}, "notes": ["Only the nearest neighbours are listed, so longer bonds may be left out.", "The remaining notes are on the crystal's structure and ground state.", "The gap of a halide in r²SCAN is typically 25 to 35% too narrow, by our tests."], "caution": "Some of these results are doubtful; see the notes after them.", "structure": {"cell": {"a": 9.575, "b": 9.58, "c": 9.618, "alpha": 73.19, "beta": 72.69, "gamma": 72.92}, "sites": [["Ba", "1a", 0, 0, 0], ["Ba", "1a", 0.0385, 0.6337, 0.7905], ["Ba", "1a", 0.4296, 0.8388, 0.6953], ["Ba", "1a", 0.4717, 0.473, 0.4725], ["Ba", "1a", 0.6248, 0.7884, 0.0478], ["Ba", "1a", 0.6755, 0.4254, 0.8497], ["Ba", "1a", 0.7802, 0.0441, 0.6344], ["Ba", "1a", 0.8422, 0.6804, 0.425], ["La", "1a", 0.1157, 0.2763, 0.5822], ["La", "1a", 0.1969, 0.8938, 0.3498], ["La", "1a", 0.2624, 0.5638, 0.1227], ["La", "1a", 0.3387, 0.2129, 0.9074], ["La", "1a", 0.5791, 0.1249, 0.2713], ["La", "1a", 0.9097, 0.3534, 0.1942], ["F", "1a", 0.0092, 0.5758, 0.116], ["F", "1a", 0.0648, 0.2899, 0.9604], ["F", "1a", 0.0849, 0.7787, 0.2252], ["F", "1a", 0.1178, 0.0472, 0.5296], ["F", "1a", 0.1815, 0.4914, 0.3946], ["F", "1a", 0.1888, 0.762, 0.9057], ["F", "1a", 0.2053, 0.3045, 0.1642], ["F", "1a", 0.2261, 0.0891, 0.7778], ["F", "1a", 0.2441, 0.3903, 0.6911], ["F", "1a", 0.2735, 0.992, 0.0828], ["F", "1a", 0.2805, 0.7198, 0.5664], ["F", "1a", 0.3502, 0.4618, 0.9009], ["F", "1a", 0.3792, 0.6889, 0.2481], ["F", "1a", 0.3842, 0.199, 0.4781], ["F", "1a", 0.4348, 0.9413, 0.3254], ["F", "1a", 0.4749, 0.6575, 0.9536], ["F", "1a", 0.4844, 0.3915, 0.19], ["F", "1a", 0.518, -0.0018, 0.8255], ["F", "1a", 0.541, 0.149, 0.03], ["F", "1a", 0.5613, 0.2816, 0.7122], ["F", "1a", 0.5984, 0.5975, 0.5995], ["F", "1a", 0.6526, 0.9442, 0.4826], ["F", "1a", 0.6977, 0.2483, 0.3842], ["F", "1a", 0.7101, 0.566, 0.2821], ["F", "1a", 0.7242, 0.748, 0.7438], ["F", "1a", 0.7579, 0.9072, 0.1907], ["F", "1a", 0.7814, 0.2275, 0.0888], ["F", "1a", 0.8076, 0.5287, 0.9924], ["F", "1a", 0.8703, 0.8792, 0.8751], ["F", "1a", 0.8996, 0.1917, 0.7596], ["F", "1a", 0.9351, 0.4864, 0.6631], ["F", "1a", 0.9318, 0.3595, 0.4335], ["F", "1a", 0.9867, 0.0822, 0.2741], ["F", "1a", 0.9857, 0.8138, 0.5294]], "relaxed_in": "r²SCAN", "starting_structure": "a guess, made by putting other elements into another crystal's structure, and relaxing or resizing it with learned potentials"}, "values": {"stable_charges": null, "transition_levels": null, "formation_energy_with_fermi_level_at_valence_band_top_eV": null, "formation_energy_with_fermi_level_in_mid_gap_eV": null}, "ground_state": {"method": "r²SCAN", "program": "our DFT code", "energy_above_hull_meV_per_atom": 0, "magnetic_order": "none"}, "notes_on_the_results": {"notes": ["Charges from +1 to −3 were calculated, in a supercell of 48 atoms whose images lie 9.6 Å apart. There, at one mean-value k-point, away from Γ, VASP relaxed 57 defect structures with PBEsol, and then, with r²SCAN, the best at each charge that the defect held. A relaxation stops, often at its first step in the second functional, once it is predicted to gain under 4 meV more in the first or 8 meV in the second, and that gain is counted. One that runs out of steps may have up to 50 meV left. The size correction (after Kumagai and Oba) uses a static permittivity of 13.8 to 17.8 by axis. Of three sites it is on the one that is lowest at a charge of −3, by 0.11 and 0.12 eV in PBEsol. Its other charges were started only there, and on another site its levels may differ. Of the six sites that La has, only three were calculated.", "The band edges are HSE06's, by our DFT code, 8.3 eV apart. Aligned by the mean electrostatic potential, HSE06's valence-band top lies 1.00 eV below r²SCAN's, and its conduction-band bottom 0.62 eV above r²SCAN's, whose gap is 6.66 eV with the supercell's settings. Unless it is said below, a deep level stays put while those edges move, so its depth changes by that edge's shift.", "The defect's levels aren't settled, since at a charge of −1 a run didn't finish or didn't settle.", "The study goes on without counting those runs of the defect, so none of the numbers below is settled. That leaves no calculated state at a charge of −1, though one there may be stable. It may lie far lower, so any formation energy below may be far too high, and any charge beyond those that were calculated is a guess. As the Fermi level rises through the gap, the defect's charge goes from 0 to −2, then −3. (0/−2) isn't settled: at a charge of −1, a state that holds its hole may be missing. The charge of 0 may not be stable at all, since the state at a charge of −1 may lie lower. (−2/−3) lies 1.06 eV above the valence-band top and 7.22 eV below the conduction-band bottom. At a charge of 0 the hole has a wide orbital made of the band's own states, so that hole's energy is counted from the valence-band top, and moves with it from r²SCAN to HSE06.", "At a charge of −3, its 9 nearest F (at first 2.40 to 2.69 Å away) move by 0.1 to 0.7 Å outwards. At a charge of −2, with one unpaired electron and 97% of the atoms' spin on two F, its 9 nearest F (at first 2.40 to 2.69 Å away) move by up to 0.6 Å outwards and 0.3 Å inwards. At a charge of 0, with one unpaired electron and 74% of the atoms' spin on seven F, one F atom nearby moves 2.7 Å, and then has 1 F at 1.78 Å, while 2 other F atoms move 1.6 to 1.8 Å, and two F have formed a bond of 1.67 Å.", "Formation energy, not settled: −3.73 eV with the Fermi level in mid-gap (6.16 eV at the valence-band top and −16.15 eV at the conduction-band bottom), under the conditions of growth that favour the defect most, with a chemical potential, counted from the element at 0 K, of −14.88 eV for La, in equilibrium with F₂ gas at 1000 K and 1 bar and solid BaF₂ from the Materials Project. Under the conditions that favour it least, it costs 14.88 eV more. Where the energy is below zero, the defect would form until it had moved the Fermi level.", "At a charge of −2 the defect can capture an electron from the conduction-band bottom, which frees 7.22 eV. Its luminescence isn't settled, since its levels aren't, so these numbers are only for information. The atoms then move, by 8.2 amu^½ Å in mass-weighted distance, and give 3.35 eV to phonons, so the emission peaks at 3.87 eV. Of that relaxation, 0.81 eV is the correction for the cell's size, mostly for the ions' polarisation beyond it. The motion and its forces are only those within the cell. By the forces that set off that motion, the phonons' mean energy is 44 meV, and so the Huang–Rhys factor is 77. That makes the band 0.90 eV wide at half its height in the cold, and 1.09 eV at 300 K. The two states' parabolas cross 1.1 eV up, which is the classical barrier to capture without light. Any error in HSE06's gap passes into these energies.", "At a charge of +1 and −1 at least one starting structure didn't settle, or rearranged the whole cell, and is left out. At a charge of −1 or above, the vacancy's holes can bond the anions around it in many ways. So further starting structures brought those anions together, or moved one towards the empty site. The most promising new structures, if any, were also relaxed in r²SCAN, and count where it finds them clearly lower. A still lower one isn't ruled out. Much of the conduction-band bottom lies on La, whose 4f levels r²SCAN misplaces, so the defect's levels are less sure than usual.", "These further numbers aren't settled. By r²SCAN's own states, at +1, 0, −2 and −3, (0/−2) lies 0.73 eV above the valence-band top. A carrier in a wide orbital is counted from its band edge there, and moves with it from r²SCAN to HSE06. The energy of so spread a hole depends on the cell. At its one k-point, the perfect crystal's highest filled level lies 0.04 eV below the valence-band top."], "on_the_method": {"known_error": "This sort of defect wasn't checked systematically, but donors' levels deeper than 0.1 eV were 0.4 eV from measured ones on average, and anion vacancies' 0.6 eV; formation energies were 0.5 eV off for Schottky and Frenkel pairs, nearly all in halides, and a like calculation of neutral oxygen vacancies was 0.8 eV off."}}, "run_times": {"this_property": ["Our DFT code, r²SCAN single point (48 atoms, 12 k-points): 8 s on 16 vCPUs (AMD EPYC).", "Our DFT code, HSE06 single point with band energies (48 atoms, 8 k-points, bands at 1 k-point): 7.0 min on 32 vCPUs (Intel Xeon).", "Our DFT code, r²SCAN single point with band energies (48 atoms, 3×3×3 k-mesh, bands at 4 k-points): 21 s on 16 vCPUs (Intel Xeon).", "Our DFT code, r²SCAN DFPT Γ-point phonons, permittivity and Born charges with their ground state (48 atoms, 12 k-points, further k-points of its own for the field's response): 6.0 min on 16 vCPUs (Intel Xeon).", "pydefect, finite-size charge corrections, 57 runs: 2 to 4 s each on 4 vCPUs, summing to 2.4 min.", "Its runs, timed or not, include those on the perfect crystal, and any on an element, but not those behind its hull of competing phases."]}}